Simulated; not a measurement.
{"formula": "Cu2CdIn2Se5", "space_group": "Cm", "property": "Seebeck coefficient against doping and temperature", "of": {"carriers": "holes"}, "method": {"name": "Boltzmann equation at a constant relaxation time, on r²SCAN's bands with spin–orbit coupling and without rVV10", "program": "The DFT code and BoltzTraP2 26.3.1", "known_error": "In our tests on six undoped semimetals at 300 K, it had the wrong sign in four, and missed the measured coefficients by 9 to 177 μV/K. In later tests with the DFT code on ScAs and WSi₂, whose bands overlap by over 1 eV, it had the right signs, and missed their small coefficients by up to 7 μV/K. In our tests on 18 doped crystals with gaps under 1 eV in r²SCAN, it missed 76 measured coefficients by 24 μV/K in the median, and nine in ten by under 100. Our checks add no k-points between the lines that a note describes, so a value can occasionally be off by several times what they show, above all where many bands cross near an edge, as in a supercell."}, "notes": ["The undoped values hang on the gap, and the coefficient above all on the assumption that electrons and holes have the same relaxation time.", "Each mass is that of one parabolic band with as many holes and the same conductivity or Seebeck coefficient. Those are of the holes alone, and count the undoped crystal's own among them.", "While one sign of carrier conducts, the coefficient depends on how the relaxation time changes with energy, and not on its length. The second set of values has scattering in proportion to the density of states, which in doped crystals missed measurements by more, nearly always falling short, and sometimes had the wrong sign.", "Doping only moves the Fermi level in the static crystal's bands, which is crude at 10²¹ per cm³. Phonon drag and polarons are left out, and whether the crystal can be so doped or so heated isn't calculated.", "The remaining notes are on the crystal's structure and ground state.", "r²SCAN+rVV10 puts Cu's and Ag's filled d levels too high, so such a compound's gap is typically 0.6 to 1.1 eV too narrow, and can close."], "caution": "Some of these results are doubtful; see the notes after them.", "structure": {"cell": {"a": 21.541, "b": 4.139, "c": 5.826, "beta": 105.61}, "sites": [["Cu", "2a", 0, 0, 0], ["Cu", "2a", 0.1914, 0, 0.1984], ["Cd", "2a", 0.4007, 0, 0.417], ["In", "2a", 0.5951, 0, 0.6087], ["In", "2a", 0.7939, 0, 0.8169], ["Se", "2a", 0.0953, 0, 0.3332], ["Se", "2a", 0.288, 0, 0.5324], ["Se", "2a", 0.4988, 0, 0.7927], ["Se", "2a", 0.6948, 0, 0.9895], ["Se", "2a", 0.9031, 0, 0.1385]], "relaxed_in": "r²SCAN+rVV10", "starting_structure": "a calculated one, made by putting other elements into a structure from the Materials Project or the Crystallography Open Database and relaxing it with the learned potential PET-OMat"}, "values": {"net_doping_per_cm3": [1e+18, 1e+19, 1e+20, 1e+21], "seebeck_coefficient_microvolt_per_K": {"300 K": [-17, 116, 108, 43], "600 K": [-42, 9, 153, 82], "900 K": [-54, -32, 134, 118]}, "seebeck_coefficient_with_scattering_by_density_of_states_microvolt_per_K": {"300 K": [null, null, null, -5], "600 K": [-40, -57, -129, -23], "900 K": [-37, -44, -97, -90]}, "seebeck_coefficient_by_axis_microvolt_per_K": {"best conducting": {"300 K": [57, 177, 106, 32], "600 K": [30, 99, 161, 72], "900 K": [12, 47, 176, 110]}, "second": {"300 K": [null, null, 120, 48], "600 K": [-70, -34, 152, 83], "900 K": [-75, -60, 105, 111]}, "third": {"300 K": [-112, null, null, 94], "600 K": [-118, -125, null, 149], "900 K": [-118, -119, -19, 185]}}, "conductivity_over_relaxation_time_1e18_per_ohm_m_s": {"300 K": [0.84, 0.91, 4.3, 20], "600 K": [2.0, 1.8, 3.7, 20], "900 K": [3.4, 3.2, 3.8, 19]}, "conductivity_over_relaxation_time_by_axis_1e18_per_ohm_m_s": {"best conducting": {"300 K": [1.2, 1.8, 9.9, 37], "600 K": [2.4, 2.5, 7.8, 37], "900 K": [3.9, 3.9, 6.9, 35]}, "second": {"300 K": [0.8, null, 2.7, 18], "600 K": [2.0, 1.7, 2.7, 17], "900 K": [3.6, 3.2, 3.1, 15]}, "third": {"300 K": [0.55, 0.3, 0.27, 5.8], "600 K": [1.5, 1.1, 0.56, 5.7], "900 K": [2.8, 2.4, 1.3, 5.8]}}, "undoped_seebeck_coefficient_microvolt_per_K": {"300 K": -34, "600 K": -47, "900 K": -56}, "undoped_seebeck_coefficient_with_scattering_by_density_of_states_microvolt_per_K": {"300 K": null, "600 K": -39, "900 K": -36}, "undoped_seebeck_coefficient_by_axis_microvolt_per_K": {"best conducting": {"300 K": 31, "600 K": 22, "900 K": 8}, "second": {"300 K": null, "600 K": -73, "900 K": -76}, "third": {"300 K": -107, "600 K": -117, "900 K": -118}}, "undoped_conductivity_over_relaxation_time_1e18_per_ohm_m_s": {"300 K": 0.88, "600 K": 2.0, "900 K": 3.5}, "undoped_conductivity_over_relaxation_time_by_axis_1e18_per_ohm_m_s": {"best conducting": {"300 K": 1.1, "600 K": 2.4, "900 K": 3.9}, "second": {"300 K": 0.87, "600 K": 2.1, "900 K": 3.6}, "third": {"300 K": 0.62, "600 K": 1.6, "900 K": 2.9}}, "undoped_carriers_of_each_sign_per_cm3": {"300 K": 2.1e+18, "600 K": 7.2e+18, "900 K": 1.6e+19}, "fermi_level_below_the_valence_band_top_eV": {"300 K": [-0.06, -0.03, 0.05, 0.25], "600 K": [-0.13, -0.1, 0.01, 0.24], "900 K": [-0.19, -0.17, -0.04, 0.21]}, "conductivity_mass_in_electron_masses": {"300 K": [0.55, 0.55, 0.66, 1.4], "600 K": [0.76, 0.76, 0.85, 1.4], "900 K": [0.99, 1.0, 1.1, 1.5]}, "seebeck_mass_in_electron_masses": {"300 K": [1.0, 1.0, 0.88, 1.4], "600 K": [0.95, 0.95, 0.95, 1.4], "900 K": [1.1, 1.1, 1.1, 1.5]}, "highest_power_factor_over_relaxation_time_1e10_W_per_m_K2_s": {"300 K": 5.4, "600 K": 13, "900 K": 26}, "doping_at_that_power_factor_per_cm3": {"300 K": 7e+19, "600 K": 1e+21, "900 K": 1e+21}, "seebeck_coefficient_at_that_power_factor_microvolt_per_K": {"300 K": 133, "600 K": 82, "900 K": 118}, "with_a_coefficient_of_at_least_100_microvolt_per_K": {"highest_power_factor_over_relaxation_time_1e10_W_per_m_K2_s": {"600 K": 11}, "doping_at_that_power_factor_per_cm3": {"600 K": 4e+20}, "seebeck_coefficient_at_that_power_factor_microvolt_per_K": {"600 K": 101}}, "gap_of_these_bands_eV": 0.0}, "ground_state": {"method": "r²SCAN+rVV10", "program": "dft", "energy_above_hull_meV_per_atom": 11, "magnetic_order": "none"}, "notes_on_the_results": {"notes": ["The undoped crystal's own electrons and holes change the coefficient by 10 μV/K or more up to 10¹⁹ per cm³ at 300 K, up to 10²⁰ at 600 K and up to 10²⁰ at 900 K, and the second set's often at heavier doping and lower temperature too. Those values, of which some even have their sign reversed, hang on the gap, and on giving electrons and holes the same relaxation time. r²SCAN can close a real gap.", "The bands have next to no gap or overlap, against a gap or overlap of under 0.05 eV without spin–orbit coupling. A narrow gap or an overlap can change much with the method, and these results with it.", "Within 0.3 eV of their top, the valence bands have maxima at the zone-boundary point k = (1, 0, 0) (one valley) and at Γ (one valley, 0.26 eV lower). Here k is in the reciprocal axes of the conventional cell. Valleys with a barrier of under 15 meV between them count as one. Where two bands cross, the interpolation can make the crossing look like a valley.", "The sums count the calculated bands' states within 1.2 eV of the band edges, with BoltzTraP2's limit on the Fermi function's argument (fd._FD_XMAX) set to 60. For the second set, our script finds the mean squared velocity at each energy in bins of 0.005 meV, on up to eight randomly shifted k-meshes.", "BoltzTraP2 interpolated the bands from 1,088 k-points that symmetry leaves distinct, and misses further points near the edges by about 2 meV. The crystal's lattice planes lie up to 10.4 Å apart, so each k-point near a band edge was put on a line of 16 across the zone, at right angles to those planes. As a check, the sums were repeated with lines of half as many, and with a Fourier series that is smoother from one line to the next, and on a coarser mesh of the interpolated bands, each time with other random shifts. That changes the given tables of Seebeck coefficients and conductivities by 5% or less, with a coefficient's size taken as at least 86 μV/K and at most 500. Any that it changes by over 5%, or doesn't give, is null, as is an axis's coefficient wherever its conductivity is. So is any mass or power factor that rests on one, or itself changes by over 10%, or whose best doping isn't settled.", "If the real crystal has a gap, even HSE06 may leave it too narrow or closed, since the structure was relaxed without one, which can move the bonds that set it.", "The values without an axis are for grains of all orientations side by side. In so low a symmetry the axes are the conductivity's principal ones, which are found anew at each doping and temperature. It can conduct under 5% as well along the third as it does at best, so the coefficient there is of little use, and a few carriers of the other sign can set it.", "The highest power factor is sought among the dopings of 10¹⁷ to 10²¹ per cm³ that give the coefficient the carriers' own sign, and leave the Fermi level within 0.5 eV of the gap. At 600 and 900 K it is still rising at one of those limits. At 600 K its coefficient is under 100 μV/K in size, so the carriers' own conduction of heat would leave a poor thermoelectric."]}, "run_times": {"this_property": ["r²SCAN single point (10 atoms, 40 k-points): 14 s on 4 vCPUs (AMD EPYC).", "r²SCAN single point (10 atoms, 405 k-points): 22 s on 16 vCPUs (AMD EPYC).", "r²SCAN single point with band energies (10 atoms, 192 k-points, bands at 283 k-points): 30 s on 16 vCPUs (AMD EPYC).", "r²SCAN single point with band energies (10 atoms, 192 k-points, bands at 16 k-points): 45 s on 4 vCPUs (AMD EPYC).", "r²SCAN+SOC single point with band energies, 8 runs (10 atoms, 200 k-points): from 65 s (bands at 50 k-points) to 6.1 min (bands at 192 k-points) on 16 vCPUs, summing to 26 min.", "BoltzTraP2, band interpolation and Boltzmann transport, 4 runs (10 atoms, 14 bands): from 43 s to 80 s (both of those: 1,088 irreducible k-points) on 4 vCPUs (AMD EPYC), summing to 3.9 min.", "BoltzTraP2, band interpolation and search for valleys (10 atoms, 14 bands, 328 irreducible k-points): 20 s on 4 vCPUs (AMD EPYC).", "Together these used 7.6 vCPU-hours."]}}